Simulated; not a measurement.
{"fragment": "Mo(PF3)2", "formula": "MoP2F6", "face": "tetragonal MoSi₂(112)", "about": "Part of a network of reactions for the thermal atomic layer deposition of MoSi2 on itself. The slab was cut from the crystal at rev-vdW-DF2's lattice (a = 3.215, c = 7.867 Å), and is 8.3 Å thick, with its lowest 57% of atoms held and Si outermost. In rev-vdW-DF2 it had the lowest surface energy of 19 endings of 9 low-index faces that aren't polar, each in its smallest cell, at chemical potentials midway between those of the film's equilibria with its two neighbouring solids. In rev-vdW-DF2's tests of this slab with Cl, CO and an adatom, a finer k-mesh than the energies' moved an energy of adsorption by up to 0.02 eV (1.8%), a wider cell (where the site was the same) by 0.03 eV (2.3%), and more held layers by 0.09 eV (7.4%), where the percentages are of those energies' mean size. Its outer atoms shift off their symmetric places, in patterns that lie within 0.02 eV a cell of one another. The film is taken to be this form of the crystal, though it may grow in another, or be amorphous.", "method": "Plane-wave PAW DFT. rev-vdW-DF2 made the structures and vibrations, from starts that learned potentials proposed, and r²SCAN+rVV10, optB88-vdW and RPBE are single points on those structures. optB88-vdW is close kin to rev-vdW-DF2, so their agreement shows little, and RPBE has no dispersion, so it binds large fragments too weakly. A star marks what is adsorbed. Each fragment is alone in its cell on a clean face, where a film that grows is crowded and rough. Energies are electronic, with no zero-point energy unless they say so. The slab is Mo24Si60, with its lowest 48 atoms held, in a cell of 1.24 nm² by 25 Å, with a dipole correction. Its k-mesh is 2×2 shifted for structures and 3×3 for energies, which are extrapolated from a Gaussian smearing of 0.2 eV. Each energy had a search for lower electronic states. rev-vdW-DF2's also tested for a magnet, and the other methods have spin only where it found one. Free molecules and solids were relaxed in rev-vdW-DF2 too, in cells and meshes of their own, and each method has one cutoff for them and the slab. Atoms count as bonded within 1.22 times the sum of their covalent radii plus 0.1 Å, and hollows of different stacking aren't told apart. Wavenumbers are with the slab held still, so by the reduced mass the stretch of a bond to one of its atoms is too low, by up to about half where that atom is much the lighter.", "search": "The learned potential PET-MAD relaxed 112 starts, which were made by docking it at random sites. It then tried 96 changes to the lowest. Another learned potential relaxed 144 more starts. DFT relaxed 4 of the proposed structures.", "known_errors": ["Against 9 binding energies of H, O and small molecules on Ru, Rh and Ir, derived from measurements, the mean absolute error was 0.33 eV (29% of the mean size) in rev-vdW-DF2, 0.49 (43%) in r²SCAN+rVV10, 0.33 (29%) in optB88-vdW and 0.29 (25%) in RPBE. In rev-vdW-DF2, all of them were too strong. RPBE's error is mostly that of NH₃ and two alkanes, which it binds too weakly or not at all. In rev-vdW-DF2, 7 differences between them of over 0.2 eV (0.61 on average) were 25% off, and 100% had the right sign. So rev-vdW-DF2 missed our pass mark (0.2 eV and 25%, with differences under 50% off and 85% right in sign). Trends between faces are barely tested. No measured case had a halogen, a precursor or a large ligand, or was on Mo or a compound.", "In all 26 whole reactions that were checked against tabulated enthalpies (of metal halides, carbonyls and RuO₄), all four methods put the way from the gaseous precursor to the film too far uphill, by a mean 1.6 to 1.9 eV a molecule (47% to 57% of the mean size). Their spread doesn't show this error, and how it's shared among the steps is unknown.", "A random 75 early fragments were searched again, about three times as hard and from another seed. In rev-vdW-DF2 that found a state over 0.1 eV lower (3% of a mean formation energy) in 6 of them, by at most 0.8 eV. The larger ones among them had had about 50 to 65 starts on PET-MAD, where later ones have 112."], "first_starts_that_became_something_else_on_PET-MAD": {"Mo(PF2)(PF3)* + F*": 29, "Mo(PF2)F(PF3)*": 8, "Mo(PF2)2* + 2 F*": 5, "Mo(PF)(PF3)* + 2 F*": 5, "others": 13}, "formation_energy_eV": {"reaction": "Mo(solid) + 6 HF(g) + 2 PH3(g) → Mo(PF3)2* + 6 H2(g)", "rev-vdW-DF2": -5.4, "r²SCAN+rVV10": -6.02, "optB88-vdW": -5.67, "RPBE": -3.73, "range": "2.29 eV, 44% of their mean size (0.62 eV without RPBE)", "signs": "agree"}, "in_rev-vdW-DF2": {"bonded": "Mo to 2 Mo and 5 Si", "bonds_to_the_slab_Å": {"Mo1–Si(s)": [2.48, 2.49, 2.62, 2.62, 2.64], "Mo1–Mo(s)": [3.3, 3.32]}, "own_bonds_Å": {"Mo1–P3": 2.35, "F2–P3": 1.58, "P3–F4": 1.58, "P3–F5": 1.59, "Mo1–P7": 2.35, "F6–P7": 1.6, "P7–F8": 1.59, "P7–F9": 1.6}, "bader_charge_e": -0.13, "bader_charges_e": {"Mo1": 0.31, "F2": -0.79, "P3": 2.22, "F4": -0.79, "F5": -0.81, "F6": -0.81, "P7": 2.14, "F8": -0.79, "F9": -0.81}, "work_function_eV": {"clean": 4.58, "with_it": 5.19}, "d_band_centre_of_the_bonded_atoms_when_clean_eV": -0.28, "largest_move_of_a_slab_atom_Å": 0.33, "wavenumbers_cm-1": "25 34 41 51 56 88 122 132 146 184 191 205 242 279 291 348 349 356 363 476 485 757 764 780 786 813 837", "structure_Å": "Mo1 0.00 0.00 0.88; F2 -0.28 -1.96 3.69; P3 -1.11 -1.12 2.63; F4 -1.96 -0.30 3.68; F5 -2.20 -2.23 2.32; F6 2.70 1.05 2.78; P7 1.11 1.13 2.62; F8 0.78 0.81 4.14; F9 1.00 2.72 2.77; Si(s) 0.07 0.09 -1.75; Mo(s) -0.71 2.52 -1.16; Mo(s) 2.49 -0.68 -1.17; Si(s) -1.56 -1.55 -0.54; Si(s) 1.65 1.63 -0.34; Si(s) -2.21 0.84 0.12; Si(s) 0.84 -2.22 0.12"}, "run_times": ["a search for a fragment's poses with the learned potential PET-MAD (93 atoms): 1,085 s on 16 vCPUs (AMD EPYC).", "relaxations with a learned potential, and not DFT (93 atoms): 46 s on one shared H100.", "rev-vdW-DF2 relaxation of a slab, 5 runs (84 to 93 atoms): 23 to 253 s each on 16 vCPUs (AMD EPYC).", "rev-vdW-DF2 single point on a slab, with a search for lower electronic states, 3 runs (84 to 93 atoms): 16 to 361 s each on 16 vCPUs (AMD EPYC).", "r²SCAN+rVV10 single point on a slab, with a search for lower electronic states, 2 runs (84 to 93 atoms): 92 to 151 s each on 16 vCPUs (AMD EPYC).", "optB88-vdW single point on a slab, with a search for lower electronic states, 2 runs (84 to 93 atoms): 29 to 62 s each on 16 vCPUs (AMD EPYC).", "RPBE single point on a slab, with a search for lower electronic states, 2 runs (84 to 93 atoms): 41 s each on 16 vCPUs (AMD EPYC).", "rev-vdW-DF2 force constants of an adsorbate by finite differences in the DFT code, 2 runs (93 atoms): 433 to 458 s each on 16 vCPUs (AMD EPYC)."]}